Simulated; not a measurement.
{"formula": "La2Pd2Al", "space_group": "Immm", "property": "relaxed structure and formation energy", "method": {"name": "r²SCAN", "program": "dft", "known_error": "On alloys and other crystals with few anions or none in our tests, it missed measured formation enthalpies by 0.05 eV per atom and volumes by 1.5% on average. Its competing phases and elements may have used any of our builds. Put on one zero, their energies agreed within 0.13 meV per atom in nine of ten, but about one magnetic run in fifty ended in another state."}, "notes": ["A learned potential took the relaxation's first steps, and DFT finished it. No distortion of lower symmetry was looked for, except any that an order of spins or orbitals brings, so the crystal may be unstable against one.", "The hull is built from a list of measured and predicted phases of these elements, in the same method. Most of those were relaxed by a learned potential and then loosely by DFT, which in a few left the potential's cell as it was.", "In our tests the cohesive energies of 22 transition metals missed by 0.4 eV per atom on average, and a compound carries its elements' errors in proportion.", "The states at the Fermi level are averaged over about 0.1 eV.", "The formation energy is relative to double hcp La, fcc Pd (ferromagnetic in r²SCAN, unlike the real metal; the moments lower that metal by about 10 meV per Pd atom) and fcc Al."], "structure": {"cell": {"a": 4.507, "b": 5.803, "c": 8.896}, "sites": [["La", "4i", 0, 0, 0.2985], ["Pd", "4g", 0, 0.2553, 0], ["Al", "2b", 0, 0.5, 0.5]], "relaxed_in": "r²SCAN", "before_relaxation": {"source": "a calculated one from the Alexandria database", "space_group": "Immm", "cell": {"a": 4.51, "b": 5.805, "c": 8.954}, "sites": [["La", "4i", 0, 0, 0.2984], ["Pd", "4g", 0, 0.2556, 0], ["Al", "2b", 0, 0.5, 0.5]]}}, "values": {"formation_energy_eV_per_atom": -0.819, "energy_above_hull_meV_per_atom": 21, "cohesive_energy_eV_per_atom": 4.75, "band_gap_eV": 0.0, "states_at_fermi_level_per_eV_per_atom": 0.7, "unenhanced_sommerfeld_coefficient_mJ_per_K2_per_mol_of_atoms": 1.65, "density_g_per_cm3": 7.39, "volume_Å3_per_atom": 23.27, "magnetic_order": "none", "dimensions_of_bonding": 3, "is_polar": false, "nearest_neighbours_Å": {"Pd–Al": 2.7, "La–Pd": 3.04}, "neighbours": {"La": "6 Pd (2 at 3.04 and 4 at 3.21 Å), 4 Al (2 at 3.41 and 2 at 3.48 Å) and 5 La (1 at 3.59 and 4 at 3.77 Å)", "Pd": "2 Al at 2.70 Å, 2 Pd at 2.84 and 2.96 Å and 6 La (2 at 3.04 and 4 at 3.21 Å)", "Al": "4 Pd at 2.70 Å and 8 La (4 at 3.41 and 4 at 3.48 Å) [icosahedron]"}, "lowest_mixture_of_other_formulas": [{"formula": "LaPdAl", "space_group": "Pnma", "share_of_atoms": 0.6, "formation_energy_eV_per_atom": -0.838, "structure_is_by_analogy": true}, {"formula": "LaPd", "space_group": "Cmcm", "share_of_atoms": 0.4, "formation_energy_eV_per_atom": -0.844, "structure_is_from": "the Materials Project"}], "energy_above_that_mixture_meV_per_atom": 21}, "notes_on_the_results": {"notes": ["Another structure of this formula, one from Alexandria in space group C2/c, lies 5 meV per atom below the crystal. That structure has a formation energy of −0.825 eV per atom and 23.3 Å³ per atom, and is listed with 10 atoms in its primitive cell. On its own mesh of k-points, that structure's gap is zero in r²SCAN.", "No lower state came from starting with parallel or opposed spins."]}, "run_times": {"relaxation_and_ground_state": ["The learned potential PET-MAD, first guess at the structure, which DFT may not use (5 atoms): 11 s on 4 vCPUs (AMD EPYC).", "r²SCAN single point, 9 runs: from 5 s (5 atoms, 256 k-points, light settings) to 26 s (10 atoms, 128 k-points, spin-polarised, light settings) on 4 vCPUs (AMD EPYC), summing to 96 s.", "r²SCAN single point, 2 runs (10 atoms, 128 k-points, spin-polarised, light settings): 8 to 10 s each on 16 vCPUs (AMD EPYC).", "r²SCAN relaxation (5 atoms, 432 k-points, 5 steps): 13 s on 4 vCPUs (AMD EPYC).", "r²SCAN single point with band energies (5 atoms, 576 k-points, bands at 300 k-points): 17 s on 4 vCPUs (AMD EPYC).", "Together these used 14 vCPU-minutes."]}}